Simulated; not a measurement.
{"formula": "SrO2", "space_group": "C2/c", "property": "refractive index and optical absorption", "method": {"name": "r²SCAN by independent particles, moved to HSE06's gap, without excitons, local fields, phonons or spin–orbit coupling", "program": "dft", "known_error": "In our tests on 54 crystals with direct gaps over 1.2 eV, it missed the refractive index measured below the gap by 3% on average, while Abbe numbers were about a quarter too high, and absorption near the edge was often only half the measured."}, "notes": ["Local fields, which are strong in a molecule or a molecular ion, would lower the index most along its bonds, and can halve the birefringence.", "Coordinates of k are in the reciprocal axes of the conventional cell.", "The remaining notes are on the crystal's structure and ground state.", "The gap in r²SCAN is typically 20 to 30% too narrow, by our tests."], "values": {"refractive_index_at_long_wavelengths": 1.73, "electronic_permittivity": 2.98, "refractive_index_at_589_nm": 1.74, "refractive_index_at_589_nm_by_polarisation": {"nearly perpendicular to the ab plane": 1.68, "along b": 1.7, "at 8° from a": 1.84}, "birefringence_at_long_wavelengths": 0.155, "birefringence_at_589_nm": 0.162, "abbe_number": 53, "onset_of_direct_absorption_at_1_per_μm_eV": 5.36, "onset_above_band_gap_eV": 0.18, "onset_of_direct_absorption_at_10_per_μm_eV": 5.64, "direct_absorption_at_589_nm_per_μm": 0, "efficiency_of_an_ideal_solar_cell_0.5_μm_thick_by_direct_absorption_percent": 0.0}, "structure": {"cell": {"a": 7.45, "b": 3.738, "c": 7.242, "beta": 119.56}, "sites": [["Sr", "4e", 0, 0.1773, 0.25], ["O", "8f", 0.171, 0.3242, 0.0245]], "relaxed_in": "r²SCAN", "starting_structure": "a calculated one from the Open Quantum Materials Database"}, "ground_state": {"method": "r²SCAN", "program": "dft", "energy_above_hull_meV_per_atom": 0, "magnetic_order": "none"}, "notes_on_the_results": {"notes": ["Every transition is moved up by 1.56 eV, which makes the least direct gap 5.33 eV, as in HSE06. The band gap in HSE06 is 5.18 eV, and without phonons nothing is absorbed between the two.", "The transition across r²SCAN's least direct gap, at the zone-boundary point k = (0.5, 0.5, −0.5), is weak: its Kane energy 2|p|²/m is 0.07 eV, as a mean over polarisations. No transition at that point up to 3.0 eV higher has a mean Kane energy of 1 eV.", "Some polarisation reaches 1 per μm at 5.34 eV, and at 5.45 eV all of them do, a spread of 0.10 eV. The first polarisation lies along b and the last at 17° from c, 90° apart.", "Up to 12 eV, the mean ε₂, smoothed, has peaks of 0.93 at 5.8 eV, 0.90 at 7.7 eV and 6.1 at 10.1 eV.", "The onsets share the error of HSE06's gap. In our tests on crystals other than halides to which it gave 4 to 6 eV, HSE06 missed 14 measured band gaps by 0.4 eV on average, nearly always too narrow, and 28 edges of absorption by as much, either way."]}, "run_times": {"this_property": ["HSE06 single point with band energies (6 atoms, 60 k-points, bands at 5 k-points): 6 s on 16 vCPUs (AMD EPYC).", "r²SCAN single point with independent-particle optics, 2 runs (6 atoms, 240 k-points): 8 s (1 k-point for the optics, 22 empty bands) and 41 s (30 empty bands) on 4 vCPUs (AMD EPYC).", "Together these used 4.9 vCPU-minutes."]}}